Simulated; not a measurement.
{"formula": "Ba2Ca2BiSbO", "space_group": "I4mm", "property": "lattice thermal conductivity", "of": {"temperature_K": 600}, "method": {"name": "the phonons' Boltzmann equation with three-phonon, four-phonon and isotope scattering, and wave-like tunnelling between branches, on forces from r²SCAN+rVV10", "program": "The DFT code, phono3py 4.13 and FourPhonon 1.3, with our own scripts for the force constants", "known_error": "In our tests near 300 K, some in PBEsol, crystals that were too anharmonic for this method or had imaginary modes came out at 0.3 to 4 times the measured value."}, "notes": ["Bi and Sb are ordered here on sites with like surroundings, over which a real sample may mix them at random. The conductivity is the ordered model's. Scattering by disorder is left out, so the disordered alloy's may be several times lower, above all where it mixes unlike masses.", "An element's sites are numbered in the order in which the structure lists them.", "Wavevectors q are in the reciprocal axes of the conventional cell.", "The vibrations are calculated without spin–orbit coupling, which can shift them with such heavy atoms.", "The remaining notes are on the crystal's structure and ground state.", "The ground state's two gaps alone don't show whether spin–orbit coupling has inverted the bands.", "Without spin–orbit coupling, the gap in r²SCAN+rVV10 of a compound of Pb, Bi or Po can be far wider than the real one, as it is in PbTe and Bi₂Te₃.", "With spin–orbit coupling a gap in r²SCAN+rVV10 is usually too narrow, unless the bands are inverted, so it needn't be nearer the real one than the gap without."], "caution": "Some of these results are doubtful; see the notes after them.", "structure": {"cell": {"a": 4.908, "c": 17.73}, "sites": [["Ba", "2a", 0, 0, 0], ["Ba", "2a", 0, 0, 0.3293], ["Ca", "4b", 0, 0.5, 0.1623], ["Bi", "2a", 0, 0, 0.7914], ["Sb", "2a", 0, 0, 0.5368], ["O", "2a", 0, 0, 0.1616]], "relaxed_in": "r²SCAN+rVV10", "starting_structure": "a calculated one from the Open Quantum Materials Database"}, "values": {"conductivity_W_per_m_K": null}, "ground_state": {"method": "r²SCAN+rVV10", "program": "dft", "energy_above_hull_meV_per_atom": 1, "magnetic_order": "none"}, "notes_on_the_results": {"notes": ["The conductivity isn't settled, since at 600 K the calculated widths of its phonons are on average 9.3% of their frequencies, and we trust this perturbation theory only up to 8%. Without four-phonon scattering, whose calculated rates are unsure once they are so high, the mean width would be 6.2%. The fitted force constants give no imaginary phonon.", "The solution itself came to 1.29 W/(m K), as a mean over directions. That and the figures below may be far off, and count as no values. In our tests, crystals that were too anharmonic mostly came out at 0.4 to 0.9 times their measured conductivities, but CuI at 4 times. The force constants were fitted to the forces in 148 randomly displaced supercells, with Born charges found by perturbation theory with r²SCAN.", "By direction, the solution came to 1.61 W/(m K) in the plane of a and b, and 0.67 along c.", "The heat capacity is 1.34 MJ/(m³ K). In displacements as large as classical thermal motion's, the cubic forces are 23% of the harmonic ones. The strongest bonds set that figure, which says little of a loosely held atom. Over all the modes, most of which carry little heat, the phonons' widths are on average 9.3% of their frequencies, and would be 6.2% without four-phonon scattering. Four-phonon collisions make 20% of the scattering of those that carry the heat.", "Half of the heat is carried by phonons below 34 cm⁻¹, and nine tenths below 156, in a spectrum that reaches 333. Half is carried by free paths of over 20 nm, in modes that hold 0.85% of the heat capacity. Half is carried by phonons that are faster than 2.0 km/s, and half by those that live longer than 7.5 ps. These medians follow whichever modes still carry the heat, so more scattering can raise them. Those figures are of the mean over directions. In the worst one, half of the heat is carried by modes that hold 0.09% of the heat capacity, and the carriers' velocities have a median component that way of 1.5 km/s, and their lifetimes a median of 13 ps. In the best, those are 0.80%, 1.7 km/s and 6.9 ps.", "By frequency, in steps of 25 cm⁻¹ from zero, the shares of the heat are 31, 36, 12, 5, 2, 3, 3, 2 and 2%, with 4% above 225. By branch, counted from the lowest at each wavevector, the first 6 carry 30, 25, 18, 3, 4 and 2%, and the other 15 together 18%.", "These are the 8 modes with the largest shares of the heat on this mesh of 1,350 wavevectors, each with its number of equivalent wavevectors, its frequency, speed and lifetime, and their joint share: branch 1 at q = (1/15, 0, 0), ×4, 9 cm⁻¹, 2.0 km/s, 220 ps, 7.2%; branch 3 at q = (1/15, 0, 0), ×4, 17 cm⁻¹, 3.8 km/s, 26 ps, 2.9%; branch 2 at q = (1/15, 0, 1/3), ×8, 18 cm⁻¹, 2.6 km/s, 24 ps, 2.8%; branch 3 at q = (1/15, 0, 1/3), ×8, 27 cm⁻¹, 3.2 km/s, 13 ps, 2.5%; branch 1 at q = (0, 0, 1/3), ×2, 12 cm⁻¹, 1.8 km/s, 130 ps, 2.5%; branch 2 at q = (0, 0, 1/3), ×2, 12 cm⁻¹, 1.8 km/s, 130 ps, 2.5%; branch 3 at q = (1/15, 1/15, 1/3), ×8, 33 cm⁻¹, 3.6 km/s, 12 ps, 2.3%; branch 1 at q = (1/15, 1/15, 0), ×4, 13 cm⁻¹, 2.1 km/s, 68 ps, 2.1%. The modes nearest Γ also stand for the longer waves that the mesh misses, so their shares, and those of the lowest frequencies, depend on the mesh. The four-phonon rates are sampled at random, so the lifetime and share of a mode that is scattered mostly that way can be far off.", "It would be 31% higher without four-phonon scattering, the same with one isotope of each element, and the same by relaxation times, which treat every collision as resisting the flow. Tunnelling between modes gives 12% of it, or 0.16 W/(m K), which is left out of the shares of the heat above. Our own correction for the longest sound waves, which phono3py's mesh samples poorly, gives 11% of the conductivity. In grains of 100 nm, whose walls scatter every phonon, it is 1.00 W/(m K), or 78% as much. That includes 0.16 W/(m K) of tunnelling, which was calculated again with the walls' scattering added to the modes' widths. Of the heat in those grains, tunnelling aside, half is carried below 44 cm⁻¹ and nine tenths below 179, and the lowest three branches carry 64%. With tunnelling, the conductivity within such a grain is 1.28 W/(m K) along a, 1.28 along b and 0.43 along c. Tunnelling isn't calculated again for the mean values without four-phonon scattering and with one isotope of each element, but is held at 0.16 W/(m K).", "By the fitted force constants, the lowest optical mode at Γ is 56 cm⁻¹, moving the atoms mostly perpendicular to c, with 45% of its kinetic energy on Ba (32% on Ba1 and 14% on Ba2), 32% on Bi and 22% on Sb; and the lowest mode of the waves that double the cell, at the zone-boundary point q = (0, 0, 1), is 26 cm⁻¹, moving the atoms mostly perpendicular to c, with 37% of its kinetic energy on Bi, 32% on Ba (17% on Ba2 and 15% on Ba1), 17% on Sb and 12% on Ca. Under 40 cm⁻¹ the fit can be off by tens of cm⁻¹, and can hide a weak instability. A mode can be low because its atoms are heavy, so these shares needn't show which atom is held most loosely.", "At 600 K its phonons are strongly damped. Heat then also shifts their frequencies, which is left out, and can change the value by a third or more.", "A separate calculation of its harmonic spectrum, by frozen waves, found no imaginary mode at its own wavevectors."]}, "run_times": {"this_property": ["Drawing of randomly displaced supercells: 1 s on 4 vCPUs (AMD EPYC).", "r²SCAN+rVV10 single point, 120 runs: from 7 s (28 atoms, 2×2×2 k-mesh) to 25 s (35 atoms, 3×3×3 k-mesh) on 16 vCPUs (AMD EPYC), summing to 22 min.", "r²SCAN+rVV10 single point, 32 runs (21 atoms, 12 k-points): 20 to 30 s each on 4 vCPUs (AMD EPYC), summing to 12 min.", "r²SCAN DFPT permittivity and Born charges with their ground state (7 atoms, 243 k-points, further k-points of its own for the field's response): 44 s on 16 vCPUs (AMD EPYC).", "phono3py and FourPhonon, phonon Boltzmann transport with three-phonon scattering and randomly sampled four-phonon processes, after a fit of force constants to given forces (7 atoms, 1,350 three-phonon q-points): 3.3 min on 16 vCPUs (AMD EPYC).", "Together these used 7.9 vCPU-hours."]}}